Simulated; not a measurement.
{"material": "amorphous Hf₄₀Sc₃₄Zr₂₆ oxynitride with 29% N", "family": "amorphous high-κ oxides", "design": {"base": "Zr", "second": "Sc", "second_percent": 34, "third": "Hf", "third_percent": 40, "fourth": null, "fourth_percent": 0, "nitrogen": 29}, "nominal_atomic_percent": {"Hf": 15.39, "N": 17.84, "O": 43.67, "Sc": 13.09, "Zr": 10.01}, "method": "One cell of this glass, which learned potentials quenched from the melt and DFT then relaxed. One cell's values scatter about the glass's. Springs kept the hot anions from pairing. So fast a quench leaves more disorder than a real glass has, and the composition may really crystallise or unmix. VASP then calculated the cells in r²SCAN+rVV10 at one k-point, without spin. A cell counts as relaxed if no force is over 0.15 eV/Å. A learned potential proposes how the ions follow a strain or a field, and directions in which it slides are pinned. That can leave one cell's modulus a fifth too high. The moduli are Voigt's averages, an upper bound. Neighbours are counted within 1.32 times the cation's usual distance to its three nearest anions, and their means are over the cations. The mean bond length averages each kind of bond's median. The formation energy is from the elements' crystals and molecules, whose runs had their own cutoff and k-meshes, with no correction. The electrons' responses are plain r²SCAN's. The spectrum is of independent electrons on a finer mesh, with the empty bands raised by HSE06's shift. Tauc's line is fitted where α is 30,000 to 200,000 per cm, and no gap is given where it ends well below the cells' lowest transitions. The index is at 633 nm, from ε∞ in a finite field, with that spectrum's dispersion.", "check_against_measurements": {"summary": "Against measurements on dense films and bulk glasses of oxides and oxynitrides, this method's mean error, and its root-mean-square error in a change, were: density 1% low and 5% (45 cases); Young's modulus 18% low and 21% (29 cases); index 1% high and 3% (34 cases); dielectric constant κ 3% low and 37% (76 cases); Tauc gap 13% low and 23% (31 cases, and 1 with no value). Over amorphous materials of all sorts, they were 1% high and 2% for 50 bond lengths, and 1% high and 13% for 53 coordination numbers. No formation energy or thermal conductivity was compared.", "properties": {"density": {"bar": "met", "least_change_taken_as_resolved": "12%"}, "Young's modulus": {"bar": "missed, with an error in a change of 21% (23% among films), against a bar of 11% and 64% for predicting no change", "least_change_taken_as_resolved": "26%"}, "refractive index": {"bar": "missed, with an error in a change of 4.1% among films, against a bar of 3.5% and 19% for predicting no change", "least_change_taken_as_resolved": "7%"}, "dielectric constant κ": {"bar": "missed, with an error in a change of 37% (45% among films), against a bar of 15% and 90% for predicting no change", "least_change_taken_as_resolved": "57%"}, "Tauc gap": {"bar": "missed, with an error in a change of 23%, against a bar of 9% and 39% for predicting no change", "least_change_taken_as_resolved": "26%"}, "mean bond length": {"bar": "missed, with an error in a change of 2.7% among films, against a bar of 2% and 22% for predicting no change", "least_change_taken_as_resolved": "4%"}, "mean coordination number": {"bar": "missed, with an error in a change of 13% (15% among films), against a bar of 10% and 69% for predicting no change", "least_change_taken_as_resolved": "17%"}}}, "atoms_in_the_cell": {"Hf": 16, "N": 18, "O": 43, "Sc": 12, "Zr": 10}, "density_g_per_cm3": 7.03, "youngs_modulus_gpa": 141.321, "mean_coordination": 6.026, "mean_bond_length_angstrom": 2.142, "formation_energy_ev_per_atom": -3.097, "static_dielectric_constant": 24.489, "refractive_index": 2.375, "tauc_gap_ev": 3.594, "bulk_modulus_gpa": 130.282, "shear_modulus_gpa": 53.563, "electronic_dielectric_constant": 5.335, "hse06_gap_between_levels_at_gamma_ev": 3.399, "failures": [], "structure_from_the_learned_potential": {"cubic_cell_side_angstrom": 10.748, "positions_angstrom": {"Hf": [[9.051, 7.911, 6.791], [6.184, 5.712, 8.357], [5.809, 0.669, 5.772], [5.926, 1.77, 8.855], [5.078, 8.259, 5.735], [3.189, 3.656, 0.647], [8.833, 10.24, 4.138], [4.559, 5.211, 3.236], [0.876, 5.316, 8.834], [2.11, 6.403, 5.665], [9.015, 7.176, 9.744], [1.538, 6.945, 1.307], [8.724, 0.299, 7.646], [6.141, 10.469, 2.54], [9.708, 4.876, 6.301], [6.425, 9.328, 8.99]], "N": [[7.489, 0.28, 9.27], [2.353, 5.799, 7.54], [9.684, 9.137, 8.424], [2.976, 5.349, 1.841], [0.516, 5.16, 5.003], [9.312, 0.31, 1.932], [7.286, 2.941, 9.828], [2.482, 8.947, 8.54], [7.448, 5.645, 10.108], [10.274, 0.89, 4.495], [0.318, 5.51, 2.268], [10.526, 8.063, 0.319], [7.14, 1.712, 6.957], [1.623, 0.445, 9.78], [7.2, 0.892, 4.061], [9.881, 6.335, 7.916], [8.011, 3.369, 1.823], [3.228, 4.925, 4.758]], "O": [[8.733, 6.795, 2.49], [4.973, 7.245, 3.881], [10.592, 2.927, 2.729], [4.724, 2.963, 10.296], [4.75, 0.099, 9.397], [4.78, 3.381, 2.233], [2.098, 2.309, 7.556], [1.716, 3.802, 10.025], [0.205, 7.825, 5.751], [7.481, 8.975, 3.016], [2.04, 10.483, 3.436], [1.774, 10.663, 6.38], [6.363, 4.97, 4.443], [2.186, 2.466, 4.713], [4.458, 1.425, 7.229], [9.914, 2.709, 10.496], [5.161, 8.801, 1.667], [7.003, 7.826, 5.509], [1.941, 6.541, 10.109], [7.754, 4.698, 7.326], [10.334, 1.312, 7.688], [5.738, 9.741, 7.061], [2.253, 2.483, 1.996], [8.527, 9.814, 6.067], [4.835, 5.793, 9.888], [4.928, 10.004, 4.437], [8.841, 6.366, 5.134], [10.186, 8.88, 3.451], [3.008, 8.286, 5.432], [8.69, 3.483, 5.153], [4.915, 7.004, 7.342], [10.071, 5.381, 10.321], [6.521, 0.801, 1.01], [4.976, 2.43, 4.99], [2.573, 8.708, 1.132], [4.922, 8.36, 9.907], [6.124, 5.829, 1.919], [7.387, 7.582, 8.21], [5.256, 4.091, 7.319], [7.596, 8.445, 0.001], [10.517, 3.81, 7.888], [1.703, 7.554, 3.387], [4.156, 0.267, 2.094]], "Sc": [[9.087, 8.884, 1.567], [0.514, 0.904, 2.634], [0.823, 1.59, 6.03], [1.243, 9.39, 4.932], [3.65, 1.77, 3.31], [8.746, 4.129, 9.141], [8.263, 1.375, 0.307], [3.94, 9.907, 0.308], [0.716, 2.187, 9.18], [3.496, 3.256, 6.36], [3.457, 8.933, 3.051], [6.0, 7.179, 0.472]], "Zr": [[6.392, 3.997, 0.588], [0.702, 9.306, 9.575], [10.395, 6.811, 3.774], [1.579, 4.214, 3.429], [9.82, 4.198, 1.245], [2.919, 0.229, 8.134], [6.686, 3.567, 5.918], [8.685, 2.315, 3.485], [3.398, 7.173, 8.813], [7.153, 6.798, 3.759]]}}, "structure_relaxed_by_dft": {"cubic_cell_side_angstrom": 10.742, "positions_angstrom": {"Hf": [[9.441, 7.935, 7.05], [6.311, 5.808, 8.314], [5.687, 0.767, 5.715], [5.862, 1.867, 8.836], [5.003, 8.351, 5.652], [3.256, 3.484, 0.752], [8.551, 10.004, 4.361], [4.548, 5.259, 3.154], [0.94, 5.159, 8.799], [2.133, 6.376, 5.685], [9.156, 7.15, 9.881], [1.496, 6.796, 1.285], [8.596, 0.616, 7.507], [6.028, 10.511, 2.463], [9.64, 4.869, 6.256], [6.464, 9.332, 8.842]], "N": [[7.536, 0.279, 9.159], [2.467, 5.613, 7.511], [10.055, 8.836, 8.717], [2.93, 5.247, 1.796], [0.504, 5.193, 5.033], [9.31, 0.342, 1.891], [7.329, 2.952, 9.777], [2.664, 8.914, 8.483], [7.511, 5.663, 10.083], [10.06, 0.797, 4.662], [0.291, 5.425, 2.335], [10.549, 7.943, 0.55], [7.057, 1.823, 6.867], [1.839, 0.342, 9.882], [7.117, 0.775, 4.07], [9.901, 6.154, 7.977], [8.015, 3.359, 1.818], [3.205, 4.913, 4.706]], "O": [[8.724, 6.833, 2.514], [4.851, 7.312, 3.809], [10.552, 2.835, 2.818], [4.739, 2.984, 10.206], [4.807, 0.141, 9.344], [4.947, 3.561, 2.048], [2.069, 2.294, 7.658], [1.747, 3.744, 10.115], [0.356, 7.774, 5.811], [7.43, 9.04, 2.798], [1.996, 10.469, 3.433], [1.793, 10.698, 6.354], [6.285, 5.138, 4.46], [2.069, 2.443, 4.853], [4.409, 1.534, 7.216], [9.935, 2.629, 10.486], [5.087, 8.822, 1.613], [6.934, 8.36, 5.104], [1.82, 6.679, 9.94], [7.738, 4.692, 7.307], [10.394, 1.162, 7.874], [5.606, 9.827, 6.986], [2.284, 2.427, 2.182], [8.616, 9.744, 6.365], [4.914, 5.881, 9.839], [4.672, 10.212, 4.352], [8.783, 6.496, 5.202], [10.101, 8.91, 3.608], [2.966, 8.303, 5.344], [8.565, 3.52, 5.066], [4.987, 7.054, 7.212], [10.171, 5.297, 10.366], [6.514, 0.816, 0.946], [4.908, 2.499, 4.947], [2.529, 8.645, 0.965], [5.005, 8.395, 9.826], [6.14, 5.962, 1.914], [7.478, 7.633, 8.108], [5.243, 4.168, 7.345], [7.692, 8.464, 10.702], [10.506, 3.698, 7.765], [1.656, 7.561, 3.263], [4.066, 0.33, 1.944]], "Sc": [[9.1, 8.975, 1.595], [0.347, 0.841, 2.749], [0.716, 1.61, 6.155], [1.198, 9.41, 4.976], [3.333, 1.315, 3.554], [8.81, 4.138, 9.118], [8.269, 1.34, 0.227], [3.915, 9.956, 0.206], [0.798, 2.047, 9.306], [3.406, 3.363, 6.441], [3.377, 8.825, 2.936], [6.072, 7.272, 0.433]], "Zr": [[6.443, 4.045, 0.557], [1.034, 9.083, 9.825], [10.367, 6.8, 3.772], [1.577, 4.15, 3.483], [9.862, 4.07, 1.275], [2.972, 0.213, 8.095], [6.572, 3.696, 5.863], [8.596, 2.194, 3.495], [3.484, 7.091, 8.771], [7.131, 6.897, 3.704]]}}, "run_times": ["melt and quench on the learned potential PET-MAD-S 1.6 (with VASP's single points, to correct its pressure), 6 runs (99 to 101 atoms): 5,315 to 9,520 s each on 4 vCPUs (AMD EPYC).", "r²SCAN+rVV10 relaxation in VASP, 6 runs (99 to 101 atoms): 448 to 2,794 s each on 16 vCPUs (AMD EPYC).", "r²SCAN response to a field in VASP, 4 runs (99 to 101 atoms): 2,575 to 3,652 s each on 16 vCPUs (AMD EPYC).", "r²SCAN+rVV10 force constants in VASP, 4 runs (99 to 101 atoms): 608 to 1,091 s each on 16 vCPUs (AMD EPYC).", "r²SCAN+rVV10 elastic constants in VASP, 6 runs (99 to 101 atoms): 1,417 to 2,772 s each on 16 vCPUs (AMD EPYC).", "HSE06 levels in VASP, 4 runs (99 to 101 atoms): 332 to 543 s each on 16 vCPUs (AMD EPYC).", "r²SCAN optical spectrum in VASP, 4 runs (99 to 101 atoms): 986 to 1,658 s each on 16 vCPUs (AMD EPYC)."]}